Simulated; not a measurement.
{"property": "XPS core-level shifts at a defect", "host": "Hf₀.₅Zr₀.₅O₂ in hafnia's polar orthorhombic form, with Hf and Zr in alternate (001) planes", "formula": "HfZrO4", "space_group": "Pc", "defect": "C on a site of O next to C on a site of O", "symbol": "C_O–C_O(-2)", "charge": -2, "series": ["Core-level shifts of C in Hf₀.₅Zr₀.₅O₂ in hafnia's polar orthorhombic form, with Hf and Zr in alternate (001) planes", "Core-level shifts of the host's atoms around a guest on a site of O next to C on a site of O in Hf₀.₅Zr₀.₅O₂ in hafnia's polar orthorhombic form, with Hf and Zr in alternate (001) planes"], "method": "Every value is calculated by DFT, and not measured, in the plane-wave PAW program VASP 6.6.1. The cell has 144 sites, on a lattice from r²SCAN in our DFT code, with one mean-value k-point, a cutoff of 410 eV and the PAW files C, Hf_sv_GW, O and Zr_sv. The start is the lowest state of this charge in an earlier search of many sites, shapes and spins, in r²SCAN and HSE06. Its relaxation is in the meta-GGA r²SCAN, as a closed shell. That state's bonds, charges and core levels are used to choose at most three atoms, within 5.5 Å of the defect. On that structure, r²SCAN, the screened hybrid HSE06 and the GGA PBEsol give each one's binding energy as the difference of two total energies (ΔSCF), without and with a whole core hole. Its electron leaves the cell, the valence electrons relax, and the atoms and the other core electrons are held. The hole has no spin, and there is no spin–orbit coupling. Such an energy holds a constant of the PAW file, so only its shift is given, from a reference in the same supercell. Our own code aligns each cell with the perfect one by its far atoms' core levels, and takes out the potential of a charged defect's images, as Kumagai and Oba's point charges (Phys. Rev. B 89, 195205) in the crystal's calculated static permittivity. Bader charges are from critic2, with the smooth valence density summed in the whole density's basins, so they can differ from all-electron ones. The warm-ups start from neutral atoms' density, which in a charged cell draws a harmless warning from VASP's mixer (BRMIX).", "definitions": "A positive shift is to a higher binding energy. It's that between two peaks of one sample, with one Fermi level, in the limit of few defects. A defect that moves the Fermi level also moves all the peaks together, which isn't counted. A charged defect's own potential is counted, with no screening by free carriers or by a nearby defect of the other sign. The initial-state part is from the Kohn–Sham core level in the ground state, and the screening part is the rest, which is negative where the electrons screen the hole better than at the reference. The final state is the one that an SCF with a closed shell reached, and there are no satellites, widths or intensities. Few atoms lie beside a dilute defect, so a shift doesn't show that its peak could be seen. A small v is a vacancy.", "lab_check": "This method missed its lab check, whose mark was a mean miss of 25%. On 36 shifts of a host's atom with one or two known bonds changed, r²SCAN's mean miss was 0.63 eV, or 56% of the measured shifts' mean size (59% in HSE06 and 52% in PBEsol). Of the 34 that were measured at 0.3 eV or more, it gave 33 the right sign and 1 almost no shift, but it gave the smaller shift of Si–H in silicon the wrong sign. All are lines of O, C, Si, Ge or As, so no metal's line was checked, and none was measured at a lone defect in a bulk crystal. They are of the same bond at a surface, at an interface or in a film, where its strain, screening and charge differ. Our shift was too large in 13 of the 14 where our defect was charged (mostly O–H), and too small in 15 of the 22 where it was neutral. On 6 shifts between two forms of a guest, mostly in heavily doped or implanted samples, r²SCAN's mean miss was 2.55 eV (89%), with every sign right. Most of that miss is from two shifts in SiO₂ between forms of opposite charge, which it made about 2.5 times too large.", "known_error": "In our tests in r²SCAN, a cell about twice as large moved 35 shifts at 16 charged defects by a mean 0.02 eV (1.5% of their mean size) and at most 0.08, and 12 shifts at 6 neutral ones by a mean 0.04 eV (6%) and at most 0.15, at a deep defect in silicon. A cutoff of 600 eV with harder PAW files for the light elements moved 20 shifts by a mean 0.01 eV (0.7%). Like atoms' core levels in the perfect cells differ by up to 0.04 eV, and mostly by under 0.01, so a shift of under 0.1 eV means little. Searching 61 defects again, with three times the random moves, found a lower state at 7 of their 183 stable charges (4%).", "notes": ["In our tests on a few gas molecules, this PAW file for Hf, with its frozen core, made Hf 4f shifts from the HfO₂ molecule's line about 0.3 eV (19%) larger than all-electron ΔSCF's in PySCF."], "lines": [{"line": "C 1s", "atom": "C1", "which": "the defect's own C", "neighbours_in_r²SCAN": "1 C at 1.52 Å, 2 Hf at 2.15 to 2.24 Å and 2 Zr at 2.16 to 2.29 Å", "Bader_charge_in_r²SCAN_e": -1.4, "against": "the line of C_O(-2) in the same crystal", "shift_eV": {"r²SCAN": 1.61, "HSE06": 1.63, "PBEsol": 1.5}, "agreement_between_methods": "The three methods agree on the sign. They span 0.13 eV, or 8% of their mean size.", "parts_in_r²SCAN_eV": {"initial_state": 1.47, "screening": 0.14}, "alignment_and_images_included_in_r²SCAN_eV": 0.01, "reference_sites_in_r²SCAN": [{"neighbours": "2 Hf at 2.09 to 2.15 Å, 2 Zr at 2.10 to 2.13 Å and 3 O at 2.63 to 2.64 Å", "Bader_charge_e": -1.77}]}, {"line": "C 1s", "atom": "C2", "which": "the defect's own C", "neighbours_in_r²SCAN": "1 C at 1.52 Å, 3 Zr at 2.16 to 2.74 Å and 1 Hf at 2.24 Å", "Bader_charge_in_r²SCAN_e": -1.33, "against": "the line of C_O(-2) in the same crystal", "shift_eV": {"r²SCAN": 1.79, "HSE06": 1.85, "PBEsol": 1.7}, "agreement_between_methods": "The three methods agree on the sign. They span 0.15 eV, or 8% of their mean size.", "parts_in_r²SCAN_eV": {"initial_state": 1.82, "screening": -0.03}, "alignment_and_images_included_in_r²SCAN_eV": 0.01, "reference_sites_in_r²SCAN": [{"neighbours": "2 Hf at 2.09 to 2.15 Å, 2 Zr at 2.10 to 2.13 Å and 3 O at 2.63 to 2.64 Å", "Bader_charge_e": -1.77}]}, {"line": "Hf 4f", "atom": "Hf3", "which": "the Hf whose bonds the defect changes most, or one of several such, which is on or near a site of its own, 2.1 Å from the nearest part of the defect", "neighbours_in_r²SCAN": "5 O at 2.04 to 2.20 Å and 2 C at 2.15 to 2.24 Å", "Bader_charge_in_r²SCAN_e": 2.43, "against": "the line of Hf in the perfect crystal", "shift_eV": {"r²SCAN": -1.55, "HSE06": -1.62, "PBEsol": -1.4}, "agreement_between_methods": "The three methods agree on the sign. They span 0.22 eV, or 14% of their mean size.", "parts_in_r²SCAN_eV": {"initial_state": -1.11, "screening": -0.44}, "alignment_and_images_included_in_r²SCAN_eV": -0.25, "reference_sites_in_r²SCAN": [{"neighbours": "7 O at 2.04 to 2.25 Å", "Bader_charge_e": 2.66}]}], "structure_in_r²SCAN": {"shape": "One C lies 0.54 Å from a 4-fold site of O, with 1 C at 1.52 Å, 2 Hf at 2.15 to 2.24 Å, 2 Zr at 2.16 to 2.29 Å and 3 O at 2.66 to 2.74 Å. One C lies 0.62 Å from a 3-fold site of O, with 1 C at 1.52 Å, 3 Zr at 2.16 to 2.74 Å, 1 Hf at 2.24 Å and 2 O at 2.62 to 2.79 Å. Those two atoms are 1.52 Å apart. The site of O that holds C is of kind 1 of 4, which has 2 Hf at 2.12 to 2.24 Å and 2 Zr at 2.15 to 2.26 Å in the perfect crystal. The site of O that holds C is of kind 4 of 4, which has 2 Zr at 2.03 to 2.16 Å and 1 Hf at 2.13 Å in the perfect crystal.", "largest_force_eV_per_Å": 0.02, "triplet_above_the_closed_shell_at_this_structure_and_k_point_eV": 1.88, "nearest_and_most_shifted_atoms": {"columns": "atom, x, y and z (Å from the defect's middle), Bader charge (e), and initial-state shift (eV; C 1s, Hf 4f, O 1s and Zr 3d) from its own site in the perfect crystal, or for one of the defect's own atoms from its reference", "rows": ["C1 0.327 0.616 -0.299 -1.40 +1.47", "C2 -0.327 -0.615 0.299 -1.33 +1.82", "Hf3 -0.927 -0.224 -1.827 +2.43 -1.11", "Zr4 -1.094 -2.559 0.841 +2.42 -0.66", "Zr5 1.722 -0.350 1.035 +2.41 -1.53", "Hf6 1.658 1.949 -1.506 +2.55 -0.24", "Zr7 -1.163 1.940 0.830 +2.53 -0.69", "O8 -2.406 0.747 -0.516 -1.34 -0.47", "O9 0.265 1.270 2.273 -1.33 -0.65", "O10 0.187 1.143 -2.987 -1.34 -0.22", "O11 3.145 0.780 -0.355 -1.33 -0.25", "O12 0.933 -1.228 2.857 -1.33 -0.27", "O13 -2.985 -1.906 0.128 -1.32 -0.22", "O14 0.811 -1.333 -2.534 -1.32 -0.31", "O15 2.346 -1.986 0.052 -1.32 -0.18", "Hf16 -0.812 -0.193 3.348 +2.61 -0.39", "O17 0.878 3.733 -2.365 -1.33 -0.43", "O18 -2.230 -4.243 -0.410 -1.35 -0.60"]}, "references": {"C_O(-2)": "One C lies on a 4-fold site of O, with 2 Hf at 2.09 to 2.15 Å, 2 Zr at 2.10 to 2.13 Å and 3 O at 2.63 to 2.64 Å. The site of O that holds C is of kind 1 of 4, which has 2 Hf at 2.12 to 2.24 Å and 2 Zr at 2.15 to 2.26 Å in the perfect crystal."}, "primitive_cell_Å": ["0.0000 5.0511 0.0000", "-0.0077 0.0000 5.0781", "5.2654 0.0000 -0.0080"], "supercell_matrix": [[-2, 1, -1], [1, -2, -1], [-1, -2, 1]], "nearest_image_Å": 12.5}, "run_times": ["r²SCAN relaxation in VASP, with core levels and a triplet's single point, 2 runs (144 atoms): 819 to 993 s each on 16 vCPUs (AMD EPYC, Intel Xeon).", "r²SCAN relaxation of the perfect cell in VASP, with core levels (144 atoms): 748 s on 16 vCPUs (AMD EPYC).", "r²SCAN single point in VASP, and its Bader charges in critic2, 3 runs (144 atoms): 243 to 341 s each on 16 vCPUs (AMD EPYC).", "r²SCAN single points without a core hole and with each, in VASP, from a semilocal warm-up, 4 runs (144 atoms): 438 to 1,071 s each on 16 vCPUs (AMD EPYC).", "HSE06 single point without a core hole, in VASP, from a semilocal warm-up, 3 runs (144 atoms): 1,276 to 1,544 s each on 16 vCPUs (AMD EPYC).", "HSE06 single point with a core hole, in VASP, from a semilocal warm-up, 9 runs (144 atoms): 953 to 1,742 s each on 16 vCPUs (AMD EPYC, Intel Xeon).", "PBEsol single points without a core hole and with each, in VASP, from a semilocal warm-up, 4 runs (144 atoms): 208 to 459 s each on 16 vCPUs (AMD EPYC).", "PBEsol single point without a core hole, in VASP, from a semilocal warm-up (144 atoms): 122 s on 16 vCPUs (AMD EPYC)."]}